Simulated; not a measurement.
{"formula": "Hg2BeTe3", "space_group": "Cmc2_1", "property": "Bader charges", "method": {"name": "r²SCAN+rVV10, with Bader's analysis of the density", "program": "our DFT code", "known_error": "In our tests on over 100 crystals, our DFT code's and VASP's mean charges of an element differed by 0.01 e in the median, and by about 0.3 e at most, in perchlorates, where our DFT code's match a calculation with all the electrons."}, "notes": ["Sites are numbered by element in the order of the structure's list, and are given only where an element's atoms differ by 0.05 e or more.", "A Bader charge is not an oxidation state: in a salt it's usually smaller, and in an alloy it also counts how the atoms share the space.", "Our own script averages the atoms' charges, and gives any maximum of the density on a bond between two like atoms of a non-metal or metalloid to those atoms.", "The values leave out spin–orbit coupling.", "The remaining notes are on the crystal's structure and ground state.", "Without spin–orbit coupling, a narrow gap in r²SCAN+rVV10 of a compound of Sb, Te, Hg or Tl can be too wide as well as too narrow.", "With spin–orbit coupling a gap in r²SCAN+rVV10 is usually too narrow, so it needn't be nearer the real one than the gap without."], "values": {"mean_charges_e": {"Hg": 0.18, "Be": 1.55, "Te": -0.63}, "charges_of_unlike_sites_e": {"Te1": -0.84, "Te2": -0.53}, "mean_basin_volumes_Å3": {"Hg": 28.6, "Be": 3.1, "Te": 39.6}}, "structure": {"cell": {"a": 13.107, "b": 7.596, "c": 7.193}, "sites": [["Hg", "8b", 0.159, 0.1715, 0], ["Be", "4a", 0, 0.3453, 0.4938], ["Te", "4a", 0, 0.3691, 0.8376], ["Te", "8b", 0.1504, 0.1854, 0.3912]], "relaxed_in": "r²SCAN+rVV10", "starting_structure": "a calculated one from the Open Quantum Materials Database"}, "ground_state": {"method": "r²SCAN+rVV10", "program": "our DFT code", "energy_above_hull_meV_per_atom": 13, "magnetic_order": "none"}, "run_times": {"this_property": ["Our DFT code, r²SCAN+rVV10 single point with Bader charges (12 atoms, 120 k-points): 51 s on 4 vCPUs (AMD EPYC)."]}}